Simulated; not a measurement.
{"formula": "NiMn2(PO4)3", "space_group": "C2", "property": "effective masses", "method": {"name": "r²SCAN+U without spin–orbit coupling or phonons, as the bare bands' conductivity masses, averaged over each edge's carriers at 300 K", "program": "The DFT code and BoltzTraP2 26.3.1", "known_error": "We have no test on magnets, whose masses depend strongly on the functional and the U."}, "notes": ["A carrier's mass is the harmonic mean over directions.", "The distance to the next band is the least at one k-point, among the states within 0.1 eV of the edge.", "The moments are held in their order, which a real crystal may have lost at 300 K. Another order, even of nearly the same energy, can halve or double a heavy mass.", "Values are capped at 50 mₑ. A heavier mass is only rough, and the interpolation's noise can make it far too light.", "These masses can depend strongly on the U, and with the same U two codes differed by a quarter in one of our tests. Real carriers in such a crystal may hop as small polarons, which are left out.", "Coordinates of k are in the reciprocal axes of the conventional cell.", "The remaining notes are on the crystal's structure and ground state.", "In our tests on oxides, the gap in r²SCAN with a U missed measured ones by 0.5 eV on average, and was about as often too wide as too narrow.", "r²SCAN+U can choose the wrong magnetic order, or give one to a crystal that really has none.", "With a U, an order of the d orbitals can distort a crystal far more than it really does."], "caution": "Some of these results are doubtful; see the notes after them.", "values": {"electron_mass_mₑ": 1.6, "electron_masses_by_direction_mₑ": {"normal to the bc plane": 0.8, "along c": 2.8, "along b": 3.1}, "electron_density_of_states_mass_mₑ": 2.2, "effective_density_of_conduction_states_at_300_K_per_cm3": 8.4e+19, "conduction_bottom_at": "Γ", "distance_to_the_next_conduction_band_of_its_spin_eV": 0.23, "hole_mass_mₑ": 2.7, "hole_masses_by_direction_mₑ": {"along c": 1.6, "along b": 2.2, "normal to the bc plane": "over 50"}, "hole_density_of_states_mass_mₑ": 5.7, "effective_density_of_valence_states_at_300_K_per_cm3": 3.4e+20, "valence_top_at": "zone-boundary point k = (1, 0, −0.5)", "distance_to_the_next_valence_band_of_its_spin_eV": 0.73}, "structure": {"cell": {"a": 14.202, "b": 8.482, "c": 8.458, "beta": 125}, "sites": [["Ni", "4c", 0.2488, 0, 0.2458], ["Mn", "4c", 0.1076, 0.5008, 0.8903], ["Mn", "4c", 0.1107, 0.001, 0.3957], ["P", "2a", 0, 0.7881, 0], ["P", "2b", 0, 0.7025, 0.5], ["P", "4c", 0.1465, 0.1485, 0.7941], ["P", "4c", 0.1474, 0.3555, 0.2848], ["O", "4c", 0.031, 0.3955, 0.2452], ["O", "4c", 0.0339, 0.0946, 0.7577], ["O", "4c", 0.0546, 0.687, 0.9228], ["O", "4c", 0.0673, 0.7958, 0.4461], ["O", "4c", 0.0912, 0.5899, 0.6659], ["O", "4c", 0.0971, 0.8919, 0.1592], ["O", "4c", 0.1598, 0.416, 0.1284], ["O", "4c", 0.1618, 0.1089, 0.6377], ["O", "4c", 0.1663, 0.3306, 0.8196], ["O", "4c", 0.1689, 0.1777, 0.2982], ["O", "4c", 0.2339, 0.4341, 0.4847], ["O", "4c", 0.238, 0.0749, 0.996]], "relaxed_in": "r²SCAN+U (U = 2.4 eV on Ni and 1.7 eV on Mn)", "starting_structure": "a calculated one from the Materials Project"}, "ground_state": {"method": "r²SCAN+U", "program": "dft", "energy_above_hull_meV_per_atom": 41, "magnetic_order": "antiferromagnetic"}, "notes_on_the_results": {"notes": ["Holes, whose edge lies at the zone-boundary point k = (1, 0, −0.5): 1.57 mₑ along c, 2.17 along b and 190 normal to the bc plane, with a harmonic mean of 2.72. Their density-of-states mass, with all bands and valleys, is 5.72 mₑ. At the edge's own wavevector, the next band of its spin lies 0.86 eV lower. Among the states within 0.1 eV of the edge, that vertical distance falls to about 0.73 eV.", "The gap of these bands, 0.86 eV, is well under HSE06's, 2.16, but HSE06 can overstate the gaps of such compounds, so either may be the nearer.", "The remaining notes are on the crystal's structure and ground state.", "The crystal's relaxation began in space group R-3c with 36 atoms in the primitive cell, and didn't keep that symmetry."]}, "run_times": {"this_property": ["r²SCAN+U single point with band energies, 5 runs (36 atoms, 6×6×6 k-mesh, spin-polarised): from 3.0 min (bands at 63 k-points) to 7.0 min (bands at 320 k-points) on 16 vCPUs (AMD EPYC), summing to 26 min.", "BoltzTraP2, band interpolation and Boltzmann transport (36 atoms, 6 bands, 584 irreducible k-points): 6 s on 4 vCPUs (AMD EPYC).", "Together these used 7.0 vCPU-hours."]}}